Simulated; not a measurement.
{"formula": "YCo2AlC", "space_group": "Cmcm", "property": "Bader charges", "method": {"name": "r²SCAN, with Bader's analysis of the density", "program": "our DFT code", "known_error": "In our tests on over 100 crystals, our DFT code's and VASP's mean charges of an element differed by 0.01 e in the median, and by about 0.3 e at most, in perchlorates, where our DFT code's match a calculation with all the electrons."}, "notes": ["A Bader charge is not an oxidation state: in a salt it's usually smaller, and in an alloy it also counts how the atoms share the space.", "Our own script averages the atoms' charges, and gives any maximum of the density on a bond between two like atoms of a non-metal or metalloid to those atoms.", "Electrons between the atoms, as in an electride, count as an atom's unless the density has a maximum there.", "The remaining notes are on the crystal's structure and ground state.", "r²SCAN puts the magnetic metals Cr, Fe and Co too low in energy beside many of their compounds, so one that has been made can seem unstable, most of all where that element is among its competing phases."], "structure": {"cell": {"a": 3.81, "b": 10.537, "c": 6.772}, "sites": [["Y", "4c", 0, 0.4459, 0.25], ["Co", "8f", 0, 0.16, 0.0594], ["Al", "4c", 0, 0.7259, 0.25], ["C", "4a", 0, 0, 0]], "relaxed_in": "r²SCAN", "starting_structure": "a calculated one from the Alexandria database"}, "values": {"mean_charges_e": {"Y": 1.8, "Co": -1.04, "Al": 1.54, "C": -1.25}, "mean_basin_volumes_Å3": {"Y": 13.8, "Co": 16.9, "Al": 7.8, "C": 12.5}}, "ground_state": {"method": "r²SCAN", "program": "our DFT code", "energy_above_hull_meV_per_atom": 95, "magnetic_order": "none"}, "run_times": {"this_property": ["Our DFT code, r²SCAN single point with Bader charges (10 atoms, 750 k-points): 39 s on 4 vCPUs (AMD EPYC)."]}}